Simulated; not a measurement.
{"formula": "LiTiF4", "space_group": "Cmmm", "property": "band gap", "method": {"name": "HSE06, without phonons or spin–orbit coupling", "program": "dft", "known_error": "In our tests on 44 magnetic insulators of 3d metals, HSE06 missed the measured gap, mostly an edge of absorption, by 0.7 eV on average, and was usually too wide."}, "notes": ["Whether the gap is direct is judged in the zone of the magnetic cell, which is twice as large as the crystal's primitive cell and folds its bands.", "Excitations within a partly filled d shell can absorb light far below this gap.", "The remaining notes are on the crystal's structure and ground state.", "r²SCAN+U can choose the wrong magnetic order, or give one to a crystal that really has none.", "A U can give moments to a compound with one d electron that really has none, as it does the metal SrVO₃, and VO₂, whose ions really pair."], "structure": {"cell": {"a": 6.452, "b": 6.55, "c": 3.157}, "sites": [["Li", "2a", 0, 0, 0], ["Ti", "2c", 0.5, 0, 0.5], ["F", "4h", 0.2064, 0, 0.5], ["F", "4i", 0, 0.3034, 0]], "relaxed_in": "r²SCAN+U (U = 1.4 eV on Ti)", "starting_structure": "a calculated one, made by putting other elements into a structure from the Materials Project or the Crystallography Open Database and relaxing it with the learned potential PET-OMat"}, "values": {"band_gap_eV": 3.7, "gap_type": "direct", "least_direct_gap_eV": 3.7, "sizes_of_the_largest_moments_within_atomic_spheres_μB": {"Ti": 0.69}}, "ground_state": {"method": "r²SCAN+U", "program": "dft", "energy_above_hull_meV_per_atom": 0, "band_gap_eV": 2.4, "magnetic_order": "antiferromagnetic", "kind_of_order_is_decided_in_this_method": false}, "run_times": {"this_property": ["HSE06 single point (12 atoms, 4×4×4 k-mesh, spin-polarised): 32 s on 16 vCPUs (Intel Xeon)."]}}